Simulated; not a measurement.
{"formula": "RbS2IO8", "space_group": "C2/m", "property": "refractive index and optical absorption", "method": {"name": "r²SCAN by independent particles, moved to HSE06's gap, without excitons, local fields, phonons or spin–orbit coupling", "program": "dft", "known_error": "In our tests on 54 crystals with direct gaps over 1.2 eV, it missed the refractive index measured below the gap by 3% on average, while Abbe numbers were about a quarter too high, and absorption near the edge was often only half the measured."}, "notes": ["If p, d or f levels of I form a band edge, spin–orbit coupling mixes them, which can brighten a weak or forbidden transition, though not one that parity forbids, and can shrink the spread between polarisations.", "Coordinates of k are in the reciprocal axes of the conventional cell.", "The remaining notes are on the crystal's structure and ground state.", "The gap in r²SCAN is typically 20 to 30% too narrow, by our tests."], "caution": "Some of these results are doubtful; see the notes after them.", "structure": {"cell": {"a": 11.274, "b": 5.21, "c": 8.809, "beta": 123.43}, "sites": [["Rb", "2a", 0, 0, 0], ["S", "4i", 0.4064, 0, 0.2282], ["I", "2c", 0, 0, 0.5], ["O", "4i", 0.2988, 0, 0.268], ["O", "4i", 0.3628, 0, 0.0406], ["O", "8j", 0.0075, 0.269, 0.3209]], "relaxed_in": "r²SCAN", "starting_structure": "a calculated one from the Alexandria database"}, "values": {"refractive_index_at_long_wavelengths": 1.71, "electronic_permittivity": 2.93, "refractive_index_at_589_nm": 1.75, "refractive_index_at_589_nm_by_polarisation": {"nearly perpendicular to the bc plane": 1.52, "along b": 1.84, "at 6° from c": 1.88}, "birefringence_at_long_wavelengths": 0.311, "birefringence_at_589_nm": 0.354, "abbe_number": 23, "onset_of_direct_absorption_at_1_per_μm_eV": 4.49, "onset_above_band_gap_eV": 0.32, "onset_of_direct_absorption_at_10_per_μm_eV": 4.6, "direct_absorption_at_589_nm_per_μm": 0, "efficiency_of_an_ideal_solar_cell_0.5_μm_thick_by_direct_absorption_percent": 0.0}, "ground_state": {"method": "r²SCAN", "program": "dft", "energy_above_hull_meV_per_atom": 0, "magnetic_order": "none"}, "notes_on_the_results": {"notes": ["Every transition is moved up by 1.02 eV, which makes the least direct gap 4.19 eV, as in HSE06. The band gap in HSE06 is 4.17 eV, and without phonons nothing is absorbed between the two.", "The transition across r²SCAN's least direct gap, at a point near k = (0, 0.5, 0), is weak: its Kane energy 2|p|²/m is 0.02 eV, as a mean over polarisations. The first transition at that point whose mean Kane energy is 1 eV or more lies 0.49 eV higher.", "Some polarisation reaches 1 per μm at 4.22 eV, but from 4.23 to 4.46 eV none does, and only at 5.39 eV do they all. The first polarisation lies perpendicular to the ab plane and the last at 23° from a, 67° apart. In between, the strongest absorption falls back to 0.56 per μm, at 4.34 eV.", "Up to 11 eV, the mean ε₂, smoothed by 0.1 eV, has 5 peaks, of which the lowest in energy and the most prominent are 3.8 at 4.7 eV, 2.5 at 6.6 eV, 1.5 at 7.7 eV and 1.2 at 8.1 eV.", "Spin–orbit coupling, which is left out, narrows the band gap by 0.06 eV, but hardly changes the least direct one.", "A weaker band lies below the main absorption, and the onset at 1 per μm may be either's.", "The onsets share the error of HSE06's gap. In our tests on crystals other than halides to which it gave 4 to 6 eV, HSE06 missed 14 measured band gaps by 0.4 eV on average, nearly always too narrow, and 28 edges of absorption by as much, either way."]}, "run_times": {"this_property": ["HSE06 single point with band energies (12 atoms, 30 k-points, bands at 7 k-points): 10 s on 16 vCPUs (AMD EPYC).", "r²SCAN single point with independent-particle optics (12 atoms, 72 k-points, 36-point k-mesh for the optics, 87 bands, k·p interpolation between the k-points): 66 s on 4 vCPUs (Intel Xeon).", "r²SCAN single point with independent-particle optics (12 atoms, 72 k-points, 1 k-point for the optics, 22 empty bands): 20 s on 4 vCPUs (Intel Xeon).", "Together these used 8.4 vCPU-minutes."]}}